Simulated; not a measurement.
{"formula": "ZrIrGe", "space_group": "Pnma", "property": "Mössbauer parameters", "of": {"nucleus": "193Ir"}, "method": {"name": "r²SCAN", "program": "dft", "known_error": "These runs use's own PAW data, which differ from the ground state's."}, "notes": ["Spin–orbit coupling is left out, which can move the gradients at and beside Ir. In our tests it moved some heavy elements' by next to nothing, and Bi's in Bi₂Se₃ by over half."], "caution": "The crystal's structure or ground state is in some doubt; see the notes after the results.", "values": {"sites": {"Ir": {"isomer_shift_mm_per_s": -0.2, "quadrupole_splitting_mm_per_s": -1.37, "Vzz_1e21_V_per_m2": -8.26, "asymmetry": 0.69, "Vzz_axis": "at 55° to its shortest bond (to Ge)"}}}, "structure": {"cell": {"a": 6.605, "b": 4.043, "c": 7.538}, "sites": [["Zr", "4c", 0.0197, 0.25, 0.1877], ["Ir", "4c", 0.1503, 0.25, 0.5651], ["Ge", "4c", 0.2702, 0.25, 0.8829]], "relaxed_in": "r²SCAN", "starting_structure": "a calculated one from the Materials Project"}, "ground_state": {"method": "r²SCAN", "program": "dft", "energy_above_hull_meV_per_atom": 0, "magnetic_order": "none"}, "notes_on_the_results": {"notes": ["The parameters are for atoms at rest. Velocities are for the γ ray of 73 keV. The splitting has the sign of eQVzz, for the ground level's tabulated quadrupole moment Q of +751 mb (Stone, IAEA, INDC(NDS)-0833, 2021).", "By Löwdin's projections in the DFT code, Ir's d orbitals hold 8.04 electrons, and dxy + dx²−y² − (dxz + dyz)/2 − dz² is +0.01, with z along the axis of Vzz. These counts move charge from anions to cations, so they compare only between sites with like neighbours, and to about 0.03 electron. A positive imbalance makes Vzz more positive, but uneven p orbitals, which aren't counted, often outweigh it.", "The isomer shift is against Ir metal, from the density at the nucleus by a straight line that is fitted to the measured shifts of 7 sites. So few sites make the known error itself unsure, and five of them are complex ions, which we calculated in salts of our own choice.", "The remaining notes are on the crystal's structure and ground state.", "Learned potentials relaxed some other structures of this formula and put them higher, and DFT didn't calculate them, so one may still be lower."]}, "run_times": {"this_property": ["r²SCAN single point with electric field gradients (12 atoms, 910 k-points): 2.4 min on 4 vCPUs (Intel Xeon).", "r²SCAN single point with electric field gradients on a coarser k-mesh as a check (12 atoms, 450 k-points): 36 s on 4 vCPUs (Intel Xeon).", "r²SCAN single point (12 atoms, 450 k-points): 12 s on 16 vCPUs (AMD EPYC).", "Together these used 15 vCPU-minutes."]}}